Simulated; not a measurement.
{"formula": "Ni2HfSn", "space_group": "Fm-3m", "property": "optical response and colour of a metal", "method": {"name": "r²SCAN", "program": "dft", "known_error": "In our tests on 21 metals, its reflectance near 633 nm missed the measured one by 4 percentage points in the median, but by 19 to 28 in copper, TiN and AuAl₂, and in an earlier test by 38 in VN."}, "notes": ["The spectrum is that of independent particles, without local fields or spin–orbit coupling. The free electrons' damping isn't calculated, but taken as 0.1 eV. The transitions between bands are smeared by 0.1 eV, and their lifetimes, which would smooth peaks and dips, are left out.", "A reflectance is a flat surface's at normal incidence, and the colour is that of its mirror reflection in daylight. They and ε are means over polarisations. The film is free-standing and has that mean ε, and the sunlight is AM1.5G. The sphere is far smaller than the wavelength, and a value for a range is a mean over photon energy. The dip is the lowest clear local minimum from 390 to 750 nm, and its place is only rough.", "The lowest plasmon is taken as the first energy at which ε₁ rises through zero with an ε₂ under 2, or under 5 if that zero is sharp. The strongest peak of energy loss can lie far higher. Over 8 eV ε₁ often grazes zero, so the plasmon can be many eV wide, and another zero could have counted. Its energy hasn't been tested against measurement.", "The remaining notes are on the crystal's structure and ground state.", "A real form can lie above another if it is made at high pressure or temperature. DFT can also misrank two forms, as r²SCAN puts rutile above anatase, and hcp Co above bcc."], "structure": {"cell": {"a": 6.227}, "sites": [["Ni", "8c", 0.25, 0.25, 0.25], ["Hf", "4a", 0, 0, 0], ["Sn", "4b", 0.5, 0.5, 0.5]], "relaxed_in": "r²SCAN", "starting_structure": "a measured one from the Crystallography Open Database"}, "values": {"unscreened_plasma_energy_of_free_electrons_eV": 4.14, "lowest_plasmon_eV": 17.8, "interband_onset_eV": null, "reflectance_percent": {"450 nm": 43, "550 nm": 45, "633 nm": 42, "650 nm": 42}, "permittivity_at_633_nm": {"ε1": 8.6, "ε2": 13}, "dip_in_reflectance": {"wavelength_nm": 630, "reflectance_percent": 42}, "interband_ε2": {"0.5 eV": 17, "0.75 eV": 18, "1 eV": 24, "1.25 eV": 19, "1.5 eV": 15, "2 eV": 13, "3 eV": 17, "5 eV": 14}, "colour_CIELAB": {"L*": 72, "a*": -2, "b*": 1, "C*": 2}, "sunlight_absorbed_by_an_opaque_piece_percent": 52, "daylight_through_a_10_nm_film_percent": 28, "absorption_of_a_small_sphere_in_water_um2_per_um3": {"400 to 700 nm": 11, "700 to 1350 nm": 6.5}, "mean_interband_ε2_from_800_to_2500_nm": 19}, "ground_state": {"method": "r²SCAN", "program": "dft", "energy_above_hull_meV_per_atom": 71, "magnetic_order": "none"}, "notes_on_the_results": {"notes": ["The mean ε₁ first rises through zero at 0.75 eV, but with an ε₂ of 22 that is too damped to count as a plasmon. The lowest zero that is sharp, or has little loss, is the plasmon at 17.80 eV.", "Up to 8 eV, the mean ε₂ of the transitions between bands has local peaks of 24 at 1.0 eV, 16 at 3.0 eV and 20 at 4.2 eV. It is already over 1 at 0.3 eV, the lowest energy that is looked at, so no onset is given. A clear window, in which it stays under 1 just above the plasmon, is looked for only where the plasmon lies under 5 eV.", "The absorption of a small sphere of it in water has no strong, clear peak between 0.5 and 5 eV, but rises to 37 μm² per μm³ by 5 eV. The sphere's plasmon needs ε₁ near −3.5 and a small ε₂.", "The remaining notes are on the crystal's structure and ground state.", "Another structure of this formula, one from OQMD in space group P6_3/mmc, lies 25 meV per atom below the crystal."]}, "run_times": {"this_property": ["r²SCAN single point with independent-particle optics (4 atoms, 1,024 k-points, 35 empty bands): 76 s on 4 vCPUs (AMD EPYC)."]}}